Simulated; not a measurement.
{"formula": "BaV2O4(SeO3)2·H2O", "space_group": "P2_1/c", "property": "electric field gradients and quadrupole couplings", "method": {"name": "r²SCAN", "program": "dft", "known_error": "In our tests on 74 crystals, 83 quadrupole couplings of various elements lay typically 10% from the measured ones, and within 25% four times in five, though small ones can be far off."}, "notes": ["The gradients are for atoms at rest. Vzz is the tensor's principal value of largest size. A coupling is the size of eQVzz/h, for the isotope's tabulated quadrupole moment Q (Stone, IAEA, INDC(NDS)-0833, 2021). A site's number counts its element's sites in the structure's order.", "Our tests had no ²H. Where water or a CH₃, NH₃ or NH₄ group turns, a measured coupling is an average, and can be far smaller.", "The remaining notes are on the crystal's structure and ground state.", "The gap in r²SCAN is typically 20 to 30% too narrow, by our tests."], "caution": "Some of these results are doubtful; see the notes after them.", "structure": {"cell": {"a": 10.981, "b": 5.071, "c": 17.965, "beta": 91.75}, "sites": [["Ba", "4e", 0.1698, 0.2144, 0.4533], ["V", "4e", 0.0475, 0.2313, 0.1928], ["V", "4e", 0.4566, 0.2345, 0.8142], ["H", "4e", 0.4012, 0.1455, 0.0745], ["H", "4e", 0.4113, 0.0496, 0.5689], ["Se", "4e", 0.1563, 0.7609, 0.6081], ["Se", "4e", 0.2706, 0.7495, 0.8067], ["O", "4e", 0.0327, 0.5453, 0.6187], ["O", "4e", 0.0286, 0.5568, 0.2385], ["O", "4e", 0.0722, 0.0463, 0.5965], ["O", "4e", 0.1454, 0.6978, 0.8547], ["O", "4e", 0.1891, 0.1795, 0.2132], ["O", "4e", 0.1868, 0.7055, 0.5195], ["O", "4e", 0.3173, 0.0429, 0.8497], ["O", "4e", 0.365, 0.5289, 0.8543], ["O", "4e", 0.3663, 0.2005, 0.5499], ["O", "4e", 0.4423, 0.6934, 0.6209], ["O", "4e", 0.4791, 0.517, 0.2494]], "relaxed_in": "r²SCAN", "starting_structure": "a calculated one from the Materials Project"}, "values": {"sites": {"Ba": {"Vzz_1e21_V_per_m2": 8.09, "asymmetry": 0.5, "isotope": "137Ba", "quadrupole_coupling_size_MHz": 46.2, "highest_NQR_line_MHz": 24.0}, "V1": {"Vzz_1e21_V_per_m2": -2.65, "asymmetry": 0.54, "Vzz_axis": "at 29° to its shortest bond (to O)", "isotope": "51V", "quadrupole_coupling_size_MHz": 3.34, "highest_NQR_line_MHz": 0.693}, "V2": {"Vzz_1e21_V_per_m2": -3.22, "asymmetry": 0.7, "Vzz_axis": "towards a neighbouring O", "isotope": "51V", "quadrupole_coupling_size_MHz": 4.05, "highest_NQR_line_MHz": 0.824}, "H1": {"Vzz_1e21_V_per_m2": 3.96, "asymmetry": 0.13, "isotope": "2H", "quadrupole_coupling_size_MHz": 0.274, "highest_NQR_line_MHz": 0.214}, "H2": {"Vzz_1e21_V_per_m2": 4.11, "asymmetry": 0.12, "isotope": "2H", "quadrupole_coupling_size_MHz": 0.284, "highest_NQR_line_MHz": 0.221}, "Se1": {"Vzz_1e21_V_per_m2": -36.0, "asymmetry": 0.24}, "Se2": {"Vzz_1e21_V_per_m2": -35.6, "asymmetry": 0.18}, "O1": {"Vzz_1e21_V_per_m2": 12.3, "asymmetry": 0.34, "isotope": "17O", "quadrupole_coupling_size_MHz": 7.58, "highest_NQR_line_MHz": 2.23}, "O2": {"Vzz_1e21_V_per_m2": -4.74, "asymmetry": 0.79, "isotope": "17O", "quadrupole_coupling_size_MHz": 2.93, "highest_NQR_line_MHz": 0.803}, "O3": {"Vzz_1e21_V_per_m2": 12.8, "asymmetry": 0.35, "isotope": "17O", "quadrupole_coupling_size_MHz": 7.92, "highest_NQR_line_MHz": 2.32}, "O4": {"Vzz_1e21_V_per_m2": 14.4, "asymmetry": 0.04, "isotope": "17O", "quadrupole_coupling_size_MHz": 8.94, "highest_NQR_line_MHz": 2.68}, "O5": {"Vzz_1e21_V_per_m2": -2.01, "asymmetry": 0.71, "isotope": "17O", "quadrupole_coupling_size_MHz": 1.24, "highest_NQR_line_MHz": 0.345}, "O6": {"Vzz_1e21_V_per_m2": 13.7, "asymmetry": 0.21, "isotope": "17O", "quadrupole_coupling_size_MHz": 8.49, "highest_NQR_line_MHz": 2.52}, "O7": {"Vzz_1e21_V_per_m2": 12.6, "asymmetry": 0.34, "isotope": "17O", "quadrupole_coupling_size_MHz": 7.78, "highest_NQR_line_MHz": 2.28}, "O8": {"Vzz_1e21_V_per_m2": 13.1, "asymmetry": 0.35, "isotope": "17O", "quadrupole_coupling_size_MHz": 8.08, "highest_NQR_line_MHz": 2.37}, "O9": {"Vzz_1e21_V_per_m2": -15.0, "asymmetry": 0.79, "isotope": "17O", "quadrupole_coupling_size_MHz": 9.28, "highest_NQR_line_MHz": 2.54}, "O10": {"Vzz_1e21_V_per_m2": -1.15, "asymmetry": 0.45, "isotope": "17O", "quadrupole_coupling_size_MHz": 0.714, "highest_NQR_line_MHz": 0.207}, "O11": {"Vzz_1e21_V_per_m2": -4.79, "asymmetry": 0.86, "isotope": "17O", "quadrupole_coupling_size_MHz": 2.97, "highest_NQR_line_MHz": 0.803}}}, "ground_state": {"method": "r²SCAN", "program": "dft", "energy_above_hull_meV_per_atom": 0, "magnetic_order": "none"}, "notes_on_the_results": {"notes": ["By Löwdin's projections, V1's d orbitals hold 3.19 electrons, and dxy + dx²−y² − (dxz + dyz)/2 − dz² is −0.17, with z along the axis of Vzz; V2's d orbitals hold 3.21 electrons, and dxy + dx²−y² − (dxz + dyz)/2 − dz² is +0.07, with z along the axis of Vzz. These counts move charge from anions to cations, so they compare only between sites with like neighbours, and to about 0.03 electron. A positive imbalance makes Vzz more positive, but uneven p orbitals, which aren't counted, often outweigh it.", "Where the asymmetry is near 1, Vzz's sign and axis say little."]}, "run_times": {"this_property": ["r²SCAN single point with electric field gradients (72 atoms, 48 k-points): 91 s on 16 vCPUs (Intel Xeon).", "r²SCAN single point (72 atoms, 48 k-points): 2.5 min on 16 vCPUs (Intel Xeon).", "Together these used 64 vCPU-minutes."]}}